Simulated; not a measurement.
{"formula": "RbAm2F8", "space_group": "C2/m", "property": "altermagnetism and spin splitting", "method": {"name": "r²SCAN", "program": "dft", "known_error": "Its classing of a given order agreed with a second analysis for all 137 antiferromagnets in our tests, so it is as sure as the calculated order and structure."}, "notes": ["These values belong to the calculated collinear order, which may well not be the real one, and another order would have others.", "In the calculated order, spins are opposed in all of the Am–Am pairs at 3.86 Å and in none at 3.91 Å. The real crystal's pattern can be another.", "The values leave out spin–orbit coupling.", "The remaining notes are on the crystal's structure and ground state.", "Nearly all the compounds of Am from which the hull is built are copies of like elements' compounds, so a missing competing phase is likelier than usual.", "A partly filled 5f shell has several states in r²SCAN, and a calculation can end in one that is up to 0.1 eV per atom above the lowest, with another gap and another ranking of the magnetic orders. In our tests against measurement, r²SCAN bound trivalent americium too weakly, by about 0.8 eV for each Am atom, and tetravalent by 0.4. So it can make americium divalent where it really isn't.", "The moments on americium are the spins alone, without the orbital moment, which opposes the spin and is usually as large or larger. The real moments on americium, and their order, may be quite different, or they may vanish.", "r²SCAN can give a metal moments that are too large, or that the real one lacks, and can choose the wrong order."], "caution": "The crystal's structure or ground state is in some doubt; see the notes after the results.", "structure": {"cell": {"a": 7.121, "b": 10.96, "c": 4.44, "beta": 97.8}, "sites": [["Rb", "2a", 0, 0, 0], ["Am", "4h", 0, 0.324, 0.5], ["F", "4g", 0, 0.2783, 0], ["F", "4i", 0.3922, 0, 0.247], ["F", "8j", 0.1868, 0.1484, 0.5689]], "relaxed_in": "r²SCAN", "starting_structure": "a guess, made by putting other elements into another crystal's structure, with its cell estimated from like compounds, by learned potentials and a fit to DFT's volumes"}, "values": {"is_altermagnet": false, "largest_spin_moment_within_a_sphere_μB": 5.02}, "ground_state": {"method": "r²SCAN", "program": "dft", "energy_above_hull_meV_per_atom": 0, "magnetic_order": "antiferromagnetic", "kind_of_order_is_decided_in_this_method": false}, "notes_on_the_results": {"notes": ["It isn't an altermagnet, since a translation takes one spin's atoms to the other's, which makes the two spins' bands the same at every k-point. None of the orders that were searched is one.", "The remaining notes are on the crystal's structure and ground state.", "The magnetic order is undecided, since the lowest states are too close to rank with confidence.", "The ground state's Fermi level lies about 0.1 eV above a gap of about 0.3 eV, with 2 electrons between them for every 22 atoms, and about 0.1 eV below a gap of about 0.5 eV, with 2 holes between them for every 22 atoms. r²SCAN puts the filled 5f levels of americium too high and the empty ones too low, which can close a gap. Such salts are usually insulators, so the real crystal may well have a gap.", "Spin–orbit coupling takes the ground state's density of states at the Fermi level from 0.70 to 0.96 per eV per atom. So large a change may come from a sharp peak, and is then unreliable."]}}